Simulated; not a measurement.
{"formula": "ZnAl2S4", "space_group": "I-42m", "property": "relaxed structure and formation energy", "method": {"name": "r²SCAN", "program": "dft", "known_error": "On compounds other than oxides and halides in our tests, it missed measured formation enthalpies by 0.06 eV per atom and volumes by 1.6% on average. Its competing phases and elements may have used any of our builds. Put on one zero, their energies agreed within 0.13 meV per atom in nine of ten, but about one magnetic run in fifty ended in another state."}, "notes": ["A learned potential took the relaxation's first steps, and DFT finished it. No distortion of lower symmetry was looked for, except any that an order of spins or orbitals brings, so the crystal may be unstable against one.", "The hull is built from a list of measured and predicted phases of these elements, in the same method. Most of those were relaxed by a learned potential and then loosely by DFT, which in a few left the potential's cell as it was.", "The formation energy is relative to hcp Zn, fcc Al and orthorhombic S₈.", "The gap in r²SCAN is typically 20 to 30% too narrow, by our tests."], "values": {"formation_energy_eV_per_atom": -1.189, "energy_above_hull_meV_per_atom": 15, "cohesive_energy_eV_per_atom": 4.11, "band_gap_eV": 3.48, "gap_is_direct": false, "least_direct_gap_eV": 3.49, "density_g_per_cm3": 2.84, "volume_Å3_per_atom": 20.7, "magnetic_order": "none", "dimensions_of_bonding": 3, "is_polar": false, "nearest_neighbours_Å": {"Al–S": 2.27, "Zn–S": 2.33}, "neighbours": {"Zn": "4 S at 2.33 Å [ZnS₄ tetrahedron]", "Al": "4 S at 2.27 Å [AlS₄ tetrahedron]", "S": "2 Al at 2.27 Å and 1 Zn at 2.33 Å"}, "shortest_distances_of_other_pairs_Å": {"Al–Al": 3.66, "Zn–Al": 3.74}, "lowest_mixture_of_other_formulas": [{"formula": "Zn2Al2S5", "space_group": "P2_1", "share_of_atoms": 0.643, "formation_energy_eV_per_atom": -1.14, "structure_is_from": "the Materials Project"}, {"formula": "Al2S3", "space_group": "I4_1/amd", "share_of_atoms": 0.357, "formation_energy_eV_per_atom": -1.244, "structure_is_from": "the Materials Project"}], "energy_above_that_mixture_meV_per_atom": -12}, "measured": ["Measured on ZnAl2S4 (spinel, Fd-3m): band gap 3.42 eV.", "Measured on ZnAl2S4 (layered hexagonal): band gap 4.36 eV.", "Measured on ZnAl2S4 (wurtzite, P63mc): density 2.65 g/cm³ (direct experimental density, not x-ray).", "Measured on ZnAl2S4 (wurtzite, P63mc): density 2.65 g/cm³.", "Measured on Al2ZnS4 (Fd-3m): volume 17.88 Å³/atom (diffraction)."], "structure": {"cell": {"a": 5.182, "c": 10.794}, "sites": [["Zn", "2a", 0, 0, 0], ["Al", "4d", 0, 0.5, 0.25], ["S", "8i", 0.2416, 0.2416, 0.374]], "relaxed_in": "r²SCAN", "before_relaxation": {"source": "a calculated one from the Alexandria database", "space_group": "I-42m", "cell": {"a": 5.208, "c": 10.915}, "sites": [["Zn", "2a", 0, 0, 0], ["Al", "4d", 0, 0.5, 0.25], ["S", "8i", 0.2404, 0.2404, 0.3737]]}}, "notes_on_the_results": {"notes": ["Through its 4 S, Zn shares corners with 8 Al. Through its 4 S, Al shares corners with 4 Zn and 4 Al (Al–S–Al 108°).", "The crystal lies 15 meV per atom above another structure of this formula, a measured one (COD 2310489) in space group Fd-3m. That structure has a formation energy of −1.204 eV per atom and 18.0 Å³ per atom, and is listed with 14 atoms in its primitive cell. On its own mesh of k-points, that structure's gap is 2.9 eV in r²SCAN.", "No moments survive from a start with parallel spins.", "The band gap is indirect, from a point near k = (0.14, 0.14, 0) to the zone-boundary point k = (0, 0, 1). The least direct gap lies at Γ. Here k is in the reciprocal axes of the conventional cell."]}, "run_times": {"relaxation_and_ground_state": ["The learned potential PET-MAD, first guess at the structure, which DFT may not use (7 atoms): 12 s on 4 vCPUs (AMD EPYC).", "r²SCAN single point, 2 runs (7 atoms): 4 s (245 k-points) and 7 s (75 k-points, spin-polarised) on 4 vCPUs (AMD EPYC).", "r²SCAN relaxation (7 atoms, 75 k-points, 4 steps): 5 s on 4 vCPUs (AMD EPYC).", "r²SCAN single point with band energies, 3 runs (7 atoms, 75 k-points): from 6 s (bands at 6 k-points) to 10 s (bands at 56 k-points) on 4 vCPUs (AMD EPYC), summing to 23 s.", "Together these used 3.4 vCPU-minutes."]}}